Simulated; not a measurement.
{"property": "hyperfine couplings of a paramagnetic defect, as ESR and ENDOR would see them", "host": "θ-Al₂O₃", "formula": "Al2O3", "defect": "N on a site of O next to N on a site of O", "symbol": "N_O–N_O", "charge": -1, "spin_S": "1/2", "lies_on": "site 3 of O's 3 kinds (3 Al at a mean 1.79 Å in the crystal) and site 3 of O's 3 kinds (3 Al at a mean 1.79 Å in the crystal)", "method": "Every coupling is calculated by DFT, and not measured, in the plane-wave PAW program VASP 6.6.1 (a patched build), with the tensors as in Szász, Hornos, Marsman and Gali (Phys. Rev. B 88, 075202). Each is under its method's name: the screened hybrid HSE06; DD-PBE0, an unscreened hybrid with a share of 1/ε∞ = 0.332 of exact exchange (with ε∞ from r²SCAN in our DFT code); the meta-GGA r²SCAN; or the GGA PBEsol. With less exact exchange a trapped carrier tends to spread further. The cell has 190 sites, on r²SCAN's lattice from our DFT code, with the Γ point alone, a cutoff of 400 eV and the PAW files Al_GW, N and O. The starting structure and the spin came from an earlier search over sites, shapes and spins, in r²SCAN and HSE06 in our DFT code. HSE06 relaxed it at that spin, aiming at forces under 0.05 eV/Å. Each method was then made self-consistent at that one structure and spin, from HSE06's orbitals. The contact term includes VASP's perturbative term for the core's polarisation at N and O, which VASP finds with a GGA's potential in every method. It leaves out the frozen core's polarisation at Al. The calculation is scalar-relativistic, with no spin–orbit coupling, and so has no g shift and no orbital term. It has no vibrations either. Nuclear spins, moments and abundances are from EasySpin's table, after Stone (IAEA INDC(NDS)-0658 and 0650).", "lab_check": "For nuclei other than transition-metal guests' own, the method passed its check against 73 measured couplings of 45 centres: HSE06's median error in a coupling's size was 7%, with 65 within 30%. DD-PBE0's was 7%, r²SCAN's 10% and PBEsol's 19%. HSE06's median error in 16 measured quadrupole couplings' sizes was 8%, and 58 of 71 centres had the point group of their source's model. Signs weren't checked, and many of the measured values were read from abstracts or from others' tables. Another 8 measured centres have no finished calculation.", "known_error": "In tests in HSE06 on a few centres, the largest coupling of the atom with the most spin changed by up to 7% in a cell twice as large (5 centres, in SiC, AlN, Si₃N₄ and HfO₂), by up to 3% with a higher cutoff and finer grids (9 centres), and by under 1% when relaxed further (10). In the first two of those tests, weaker couplings changed by up to 11% and 6%. All of those were at the Γ point. For five more centres in smaller cells of InGaZnO₄, In₂O₃ and ZnO, three of them at a mean-value point, the higher cutoff and finer grids changed none by over 4%. In narrower gaps the spin reaches further, and the errors are larger: for Se⁺ in Si, in PBEsol, 512 sites on a mesh changed the nearest Si's coupling by about 20%, and a weaker one by over a factor of two. Each PAW file was tested on a few small radicals or free ions, against all-electron X2C in PySCF in the same functional, with the coupling's operator by our own code. Each isotope below has VASP's error in a for the worst test with s-like spin, and for the worst with pure p or d spin, whose a comes from polarisation alone, where there was such a test. Those errors are percentages of the all-electron HSE06 value, and a positive one lies on the side away from zero. With p or d spin, much of r²SCAN's and PBEsol's difference from HSE06 in a is this error in the core's treatment, so b and the atoms' spins compare the functionals more fairly. The field gradients weren't tested in that way. Quadrupole couplings of B, Zn, Ga, Ge and In may be somewhat off. Searching 61 defects again, with three times the random moves, found a lower state at 7 of their 183 stable charges (4%).", "definitions": "Couplings are for H = S·A·I, with the state's whole spin S, and include the sign of the isotope's magnetic moment. The isotropic part a is the contact term. The axial part b is half of the dipolar principal value of largest size, so an axial tensor has a + 2b along its axis and a − b across it. At g = 2, 28.0 MHz splits a line by 1 mT. Vzz is the electric field gradient's principal value of largest size, and η is |Vxx − Vyy|/|Vzz|. In the methods other than HSE06, b and Vzz are from the principal values whose axes lie nearest to HSE06's. An atom's spin is the net spin, in electrons, of all the space that is nearer to it than to any other atom, so a vacancy's is shared among its neighbours. The parts by angular momentum are those within its PAW sphere, which misses much of a diffuse orbital and can take in some of a neighbour's. Places are in Å from the defect's middle. They and the axes are in the Cartesian frame of the primitive cell below. A small v is a vacancy.", "notes": ["In the search this charge was never the lowest, at any Fermi level in the gap, so it would be seen only out of equilibrium, as after light or irradiation.", "The quadrupole coupling of Al may be somewhat too small, through its PAW file."], "structure_in_HSE06": {"in_words": "One N lies on a 3-fold site of O, with 3 Al at 1.78 to 1.85 Å. One N lies on a 3-fold site of O, with 3 Al at 1.78 to 1.85 Å. Those two atoms are 2.42 Å apart.", "atoms_as_element_x_y_z_spin": ["N 0.28 0.00 -1.18 0.47", "N -0.28 0.00 1.18 0.47", "Al -0.67 1.46 -1.57 0.00", "Al -0.67 -1.46 -1.57 0.00", "Al 0.67 -1.46 1.57 0.00", "Al 0.67 1.46 1.57 0.00", "Al 2.12 0.00 -0.98 0.00", "Al -2.12 0.00 0.98 0.00"]}, "spin_on_all_atoms_by_element": {"HSE06": {"Al": 0.01, "N": 0.94, "O": 0.05}, "DD-PBE0": {"Al": 0.01, "N": 0.95, "O": 0.04}, "r²SCAN": {"Al": 0.01, "N": 0.93, "O": 0.06}, "PBEsol": {"Al": 0.03, "N": 0.89, "O": 0.08}}, "isotopes": {"¹⁴N": {"I": "1", "γ/2π_MHz/T": 3.078, "Q_barn": 0.02044, "natural_abundance_percent": 99.632, "tests_on_radicals": {"with s-like spin": {"all_electron_a_in_HSE06_MHz": 127, "VASP's_error_percent": {"HSE06": 2, "r²SCAN": 13, "PBEsol": 5}}, "with pure p spin": {"all_electron_a_in_HSE06_MHz": 26.2, "VASP's_error_percent": {"HSE06": 6, "r²SCAN": 67, "PBEsol": 22}}, "VASP's_error_in_b_in_HSE06_percent": 3}}, "²⁷Al": {"I": "5/2", "γ/2π_MHz/T": 11.103, "Q_barn": 0.1466, "natural_abundance_percent": 100.0, "tests_on_radicals": {"with s-like spin": {"all_electron_a_in_HSE06_MHz": 640, "VASP's_error_percent": {"HSE06": -1, "r²SCAN": -5, "PBEsol": 0}}, "with pure p spin": {"all_electron_a_in_HSE06_MHz": -118, "VASP's_error_percent": {"HSE06": 4, "r²SCAN": 11, "PBEsol": -4}}, "VASP's_error_in_b_in_HSE06_percent": 0}}, "¹⁷O": {"I": "5/2", "γ/2π_MHz/T": -5.774, "Q_barn": -0.0256, "natural_abundance_percent": 0.038, "tests_on_radicals": {"with s-like spin": {"all_electron_a_in_HSE06_MHz": -275, "VASP's_error_percent": {"HSE06": 3, "r²SCAN": 15, "PBEsol": 6}}, "with pure p spin": {"all_electron_a_in_HSE06_MHz": -58.8, "VASP's_error_percent": {"HSE06": 5, "r²SCAN": 69, "PBEsol": 19}}, "VASP's_error_in_b_in_HSE06_percent": 2}}}, "about_the_shells": "No symmetry was imposed on the runs. The approximate point group has those of the crystal's operations that keep the nearby atoms within 0.07 Å (0.2 Å in a flexible network, if its bonds match), and the main spins and their couplings within 15%, in HSE06 or on a mesh if one was run. Spins and tensors are averaged over it, since the supercell and its k-point often have less symmetry than the defect. Where they split like nuclei by more than that, the group found is too low. A shell is the nuclei of one element that lie about as far from the defect's middle and whose principal values match within about 5% of the largest, by symmetry or by chance. Its values are their mean, and its place, neighbours and axis are those of one of them. Only the defect's own atoms, those with the most spin and the most strongly coupled are given, and none that lies nearly as close to the defect's image in the next cell. The values are for one frozen structure, whose spin can be gathered on fewer atoms than ESR finds. A real centre that hops or tunnels between like distortions shows their average, and one on another of the host's sites may differ.", "approximate_point_group": "C2h", "shells": [{"nucleus": "¹⁴N", "count": 2, "role": "the defect's own and the one with the most spin in HSE06", "place_Å": "0.28 0.00 -1.18", "neighbours": "3 Al at 1.78 to 1.85 Å", "spin_on_each_atom": {"HSE06": 0.468, "DD-PBE0": 0.475, "r²SCAN": 0.465, "PBEsol": 0.446}, "spin_in_its_sphere_in_HSE06": {"s": 0.02, "p": 0.317}, "isotropic_a_MHz": {"HSE06": 40.4, "DD-PBE0": 43.2, "r²SCAN": 50.9, "PBEsol": 32.6}, "core's_part_of_a_in_HSE06_MHz": -23.1, "axial_b_MHz": {"HSE06": 23.5, "DD-PBE0": 23.8, "r²SCAN": 23.6, "PBEsol": 21.6}, "principal_values_in_HSE06_MHz": [87.4, 17.0, 16.9], "axis_of_b_in_HSE06": "-0.23 0.00 0.97", "quadrupole_coupling_eQVzz/h_MHz": {"HSE06": 2.49, "DD-PBE0": 2.55, "r²SCAN": 2.48, "PBEsol": 2.32}, "η_in_HSE06": 0.29}, {"nucleus": "²⁷Al", "count": 4, "place_Å": "-0.67 -1.46 -1.57", "from_the_nearest_atom_with_the_most_spin_Å": 1.78, "neighbours": "3 O at 1.77 to 1.80 Å and 1 N at 1.78 Å", "spin_on_each_atom": {"HSE06": 0.003, "DD-PBE0": 0.002, "r²SCAN": 0.003, "PBEsol": 0.006}, "spin_in_its_sphere_in_HSE06": {"s": -0.002, "p": -0.001, "d": 0.003}, "isotropic_a_MHz": {"HSE06": -22.0, "DD-PBE0": -23.3, "r²SCAN": -22.7, "PBEsol": -19.1}, "axial_b_MHz": {"HSE06": -0.93, "DD-PBE0": -0.88, "r²SCAN": -0.89, "PBEsol": -1.07}, "principal_values_in_HSE06_MHz": [-23.8, -21.4, -20.7], "axis_of_b_in_HSE06": "0.76 -0.60 0.25", "quadrupole_coupling_eQVzz/h_MHz": {"HSE06": -8.56, "DD-PBE0": -8.67, "r²SCAN": -8.33, "PBEsol": -8.22}, "η_in_HSE06": 0.64}, {"nucleus": "²⁷Al", "count": 2, "place_Å": "-2.12 0.00 0.98", "from_the_nearest_atom_with_the_most_spin_Å": 1.85, "neighbours": "1 N at 1.85 Å and 5 O at 1.90 to 2.05 Å", "spin_on_each_atom": {"HSE06": 0.001, "DD-PBE0": 0.001, "r²SCAN": 0.001, "PBEsol": 0.003}, "spin_in_its_sphere_in_HSE06": {"s": -0.002, "p": -0.001, "d": 0.001}, "isotropic_a_MHz": {"HSE06": -20.1, "DD-PBE0": -21.2, "r²SCAN": -20.7, "PBEsol": -17.5}, "axial_b_MHz": {"HSE06": -0.69, "DD-PBE0": -0.65, "r²SCAN": -0.64, "PBEsol": -0.78}, "principal_values_in_HSE06_MHz": [-21.4, -19.5, -19.3], "axis_of_b_in_HSE06": "0.00 1.00 0.00", "quadrupole_coupling_eQVzz/h_MHz": {"HSE06": -11.4, "DD-PBE0": -11.5, "r²SCAN": -11.1, "PBEsol": -11.0}, "η_in_HSE06": 0.38}, {"nucleus": "¹⁷O", "count": 2, "place_Å": "-1.09 0.00 4.11", "from_the_nearest_atom_with_the_most_spin_Å": 3.04, "neighbours": "3 Al at 1.75 to 1.87 Å", "spin_on_each_atom": {"HSE06": 0.01, "DD-PBE0": 0.01, "r²SCAN": 0.011, "PBEsol": 0.013}, "spin_in_its_sphere_in_HSE06": {"p": 0.007}, "isotropic_a_MHz": {"HSE06": -2.53, "DD-PBE0": -2.55, "r²SCAN": -3.19, "PBEsol": -2.62}, "core's_part_of_a_in_HSE06_MHz": 1.12, "axial_b_MHz": {"HSE06": -1.58, "DD-PBE0": -1.53, "r²SCAN": -1.81, "PBEsol": -1.84}, "principal_values_in_HSE06_MHz": [-5.69, -0.96, -0.94], "axis_of_b_in_HSE06": "-0.24 0.00 0.97", "quadrupole_coupling_eQVzz/h_MHz": {"HSE06": 3.99, "DD-PBE0": 4.0, "r²SCAN": 3.84, "PBEsol": 3.74}, "η_in_HSE06": 0.3}, {"nucleus": "¹⁷O", "count": 4, "place_Å": "-1.07 -1.47 -3.30", "from_the_nearest_atom_with_the_most_spin_Å": 2.92, "neighbours": "3 Al at 1.78 to 1.87 Å", "spin_on_each_atom": {"HSE06": 0.006, "DD-PBE0": 0.005, "r²SCAN": 0.006, "PBEsol": 0.007}, "spin_in_its_sphere_in_HSE06": {"p": 0.004}, "isotropic_a_MHz": {"HSE06": -2.14, "DD-PBE0": -2.05, "r²SCAN": -2.62, "PBEsol": -2.47}, "core's_part_of_a_in_HSE06_MHz": 0.74, "axial_b_MHz": {"HSE06": -1.14, "DD-PBE0": -1.1, "r²SCAN": -1.28, "PBEsol": -1.28}, "principal_values_in_HSE06_MHz": [-4.42, -1.03, -0.97], "axis_of_b_in_HSE06": "0.64 0.51 0.58", "quadrupole_coupling_eQVzz/h_MHz": {"HSE06": 3.0, "DD-PBE0": 3.0, "r²SCAN": 2.83, "PBEsol": 2.77}, "η_in_HSE06": 0.14}, {"nucleus": "¹⁷O", "count": 4, "place_Å": "-2.02 -1.52 -0.38", "from_the_nearest_atom_with_the_most_spin_Å": 2.79, "neighbours": "4 Al at 1.80 to 2.05 Å", "spin_on_each_atom": {"HSE06": -0.003, "DD-PBE0": -0.003, "r²SCAN": -0.003, "PBEsol": -0.002}, "spin_in_its_sphere_in_HSE06": {"p": -0.001}, "isotropic_a_MHz": {"HSE06": 3.97, "DD-PBE0": 4.45, "r²SCAN": 3.76, "PBEsol": 2.76}, "core's_part_of_a_in_HSE06_MHz": -0.18, "axial_b_MHz": {"HSE06": -0.14, "DD-PBE0": -0.15, "r²SCAN": -0.16, "PBEsol": -0.13}, "principal_values_in_HSE06_MHz": [4.16, 4.07, 3.68], "axis_of_b_in_HSE06": "-0.19 0.16 0.97", "quadrupole_coupling_eQVzz/h_MHz": {"HSE06": 1.19, "DD-PBE0": 1.19, "r²SCAN": 1.19, "PBEsol": 1.13}, "η_in_HSE06": 0.66}, {"nucleus": "¹⁷O", "count": 4, "place_Å": "-2.48 -1.47 2.13", "from_the_nearest_atom_with_the_most_spin_Å": 2.81, "neighbours": "3 Al at 1.75 to 1.90 Å", "spin_on_each_atom": {"HSE06": 0.005, "DD-PBE0": 0.004, "r²SCAN": 0.005, "PBEsol": 0.007}, "spin_in_its_sphere_in_HSE06": {"p": 0.004}, "isotropic_a_MHz": {"HSE06": -1.22, "DD-PBE0": -1.16, "r²SCAN": -1.53, "PBEsol": -1.38}, "core's_part_of_a_in_HSE06_MHz": 0.64, "axial_b_MHz": {"HSE06": -1.01, "DD-PBE0": -0.96, "r²SCAN": -1.13, "PBEsol": -1.18}, "principal_values_in_HSE06_MHz": [-3.24, -0.24, -0.17], "axis_of_b_in_HSE06": "0.86 0.49 -0.15", "quadrupole_coupling_eQVzz/h_MHz": {"HSE06": 2.96, "DD-PBE0": 2.97, "r²SCAN": 2.81, "PBEsol": 2.74}, "η_in_HSE06": 0.17}, {"nucleus": "¹⁷O", "count": 4, "place_Å": "0.28 -2.94 -1.32", "from_the_nearest_atom_with_the_most_spin_Å": 2.94, "neighbours": "3 Al at 1.74 to 1.87 Å", "spin_on_each_atom": {"HSE06": -0.001, "DD-PBE0": -0.001, "r²SCAN": -0.001, "PBEsol": -0.001}, "isotropic_a_MHz": {"HSE06": 0.82, "DD-PBE0": 0.88, "r²SCAN": 0.91, "PBEsol": 0.77}, "core's_part_of_a_in_HSE06_MHz": -0.05, "axial_b_MHz": {"HSE06": -0.14, "DD-PBE0": -0.13, "r²SCAN": -0.12, "PBEsol": -0.13}, "principal_values_in_HSE06_MHz": [1.05, 0.88, 0.56], "axis_of_b_in_HSE06": "-0.02 0.99 0.16", "quadrupole_coupling_eQVzz/h_MHz": {"HSE06": 3.91, "DD-PBE0": 3.92, "r²SCAN": 3.76, "PBEsol": 3.68}, "η_in_HSE06": 0.43}], "agreement_between_methods": {"about": "Each is against HSE06. The overlap is 1 − Σ|s − s′|/Σ(|s| + |s′|) over all atoms, and is 1 where their spins are the same. The counts and the mean are over the shells above that have a principal value of 5 MHz or more in HSE06, and the mean is of the changes' sizes, in the principal value whose axis lies nearest to that of HSE06's largest.", "DD-PBE0": {"overlap_of_the_atoms'_spins": 0.99, "shells_with_the_same_sign_of_a": "4 of 4", "same_strongest_shell": true, "mean_change_in_the_largest_principal_value_percent": 4}, "r²SCAN": {"overlap_of_the_atoms'_spins": 0.99, "shells_with_the_same_sign_of_a": "4 of 4", "same_strongest_shell": true, "mean_change_in_the_largest_principal_value_percent": 9}, "PBEsol": {"overlap_of_the_atoms'_spins": 0.96, "shells_with_the_same_sign_of_a": "4 of 4", "same_strongest_shell": true, "mean_change_in_the_largest_principal_value_percent": 11}}, "host_crystal": {"space_group": "C2/m", "primitive_cell_Å": ["0.0000 2.9100 0.0000", "-1.3533 0.0000 5.4554", "5.9045 -1.4550 -0.0128"], "supercell_matrix": [[4, -1, 0], [1, -1, -2], [3, 2, 1]], "nearest_image_Å": 12.9}, "run_times": ["a rough start in PBEsol or PBEsol+U, an HSE06 relaxation, and the couplings in HSE06 and then in the three other methods, in VASP (190 atoms): 2,871 s on 16 vCPUs (AMD EPYC)."]}